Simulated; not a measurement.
{"material": "amorphous SiO₂/largely crystalline HfO₂ with an oxide layer of 50% Ca and 50% Sr", "family": "dipole layers between amorphous silica and largely crystalline hafnia", "design": {"dopant": "Sr", "codopant": "Ca", "share": 50}, "added_cations_1e14_per_cm2": {"Ca": 3.63, "Sr": 3.63}, "method": "Learned potentials made this structure. NEP89 quenched the two films, and PET-MAD relaxed them, and then, with every mass set to 25 u, melted the middle of the stack at 5000 K, held it at 3200 K for 4.5 ps, cooled it to 1400 K in 9 ps and then to 100 K, and relaxed it. r²SCAN at 500 eV (PAW, Γ point, dipole correction) then relaxed it for up to 12 steps, towards 0.12 eV/Å. Atoms tagged 0 stayed where the potentials put them, and those tagged 2 moved as one body. The undoped stacks' and crystalline oxides' values were calculated beforehand in the DFT code, with the same PAW files. A threshold shift is the vacuum step of a blank, which is the same stack with a layer of HfO₂, less this stack's.", "check_against_measurements": "This method missed its check: for six elements, differences between mean shifts were 0.32 V off, where 0.25 was allowed and predicting no change gives 0.44. That supports a large change's direction, and not its size. The other quantities are unchecked. No measured shift was compared for Ca. Measured with Sr alone, in other stacks: the most negative of five caps of unknown dose (Kirsch et al., Applied Physics Letters, 2008), whose shifts were 0.25 to 0.6 V in size (Sivasubramani et al., VLSI Symposium 2007).", "limits": "There is no silicon channel, gate metal or fixed charge, and the layer was put at the interface by hand. The potentials have no explicit long-range electrostatics. PET-MAD's energies favour large dipoles more than r²SCAN's do, so it probably exaggerates differences between layers. The slab's free faces can set its gap. The melt's height is fixed by an assumed volume for each oxide, which the added thickness mostly repeats.", "note": "This is one small glass. Its step scatters from glass to glass by 0.6 to 1.2 V, depending on the layer, so only the mean of many is a prediction. A state's shares are as the DFT code divides it among the atoms, and another division would give other shares.", "zero_of_the_shifts": "The blank only adds HfO₂ to HfO₂, which should shift nothing, yet its vacuum step lies 0.26 ± 0.05 V from that of the stack with no layer, for an unknown cause. So the zero of these shifts is unsure by about that much, and those from the blank were mostly more negative than the measured ones.", "threshold_shift_of_all_cells_V": {"mean": -1.178, "standard_error": 0.075, "cells": 127, "mean_from_the_stack_with_no_layer": -0.917}, "r2SCAN": {"vacuum_step_hafnia_less_silica_eV": -1.126, "slab_gap_eV": 3.352, "highest_filled_state_shares": {"O": 0.93, "Si": 0.03, "Hf": 0.0, "Sr": 0.03, "Ca": 0.01}, "lowest_empty_state_shares": {"O": 0.4, "Si": 0.0, "Hf": 0.59, "Sr": 0.0, "Ca": 0.0}, "threshold_shift_V": -0.797, "largest_force_left_eV_per_angstrom": 0.112, "dopants": {"Ca": {"effective_coordination_number": 4.04, "oxygen_bond_angstrom": 2.304, "share_of_its_oxygens_on_Si": 0.88, "share_of_its_oxygens_on_Hf": 0.38}, "Sr": {"effective_coordination_number": 4.7, "oxygen_bond_angstrom": 2.508, "share_of_its_oxygens_on_Si": 1.0, "share_of_its_oxygens_on_Hf": 0.26}}, "Si_O_Si_bridges": 37, "oxygens_on_one_Si": 22, "O_O_bonds": 0}, "structure_from_the_learned_potentials": {"cell_angstrom": [10.5, 10.5, 29.0], "elements": "O O O O O Si O Si O O O O Si O Si O Si O Si O O O O Si O Si Si Si O Si O O O Si O Si Si O Si Si O O Si O O Si O Si O O O O O O O Si Si O O O O Si O O O O O O Si O O Si O O O O Hf O Hf Hf Hf Hf O O O O O O O Hf O O O O O O Hf O Hf Hf O O O O O O Hf O O O O Hf O Hf O O O Hf O Hf O O O O Hf O O O O O Hf Hf Hf O O Hf Hf O O Hf O Hf Hf Hf O O Sr Sr Ca O O O Ca Sr Ca Sr O O O Ca", "tags": "1110100010101001100111111110100100011111110100100011001110100000010000101121112222212122212111212212111121221121212122222211221222121111121121121111111111111111", "positions_angstrom": [[5.854, 0.657, 10.52], [2.211, 7.594, 9.78], [8.441, 6.634, 12.404], [7.817, 4.798, 8.064], [4.193, 4.096, 12.298], [1.522, 1.25, 6.314], [5.402, 3.393, 7.807], [4.64, 0.647, 6.445], [8.95, 1.104, 16.261], [2.52, 8.545, 5.494], [4.262, 4.781, 9.832], [1.077, 5.396, 6.794], [5.123, 10.253, 9.362], [9.558, 6.74, 8.025], [8.636, 4.002, 6.908], [0.552, 7.546, 11.797], [1.345, 3.614, 16.522], [3.071, 0.876, 6.2], [10.462, 2.067, 8.667], [6.731, 3.297, 12.291], [3.236, 6.454, 11.837], [7.754, 6.879, 9.887], [7.776, 2.827, 17.785], [0.18, 6.101, 15.484], [0.719, 2.958, 9.784], [1.776, 6.742, 11.058], [5.371, 3.206, 13.132], [1.106, 8.886, 6.211], [6.873, 8.609, 11.762], [4.436, 5.568, 5.812], [0.708, 10.421, 5.751], [9.245, 1.219, 9.342], [4.964, 9.688, 5.811], [10.241, 6.297, 6.606], [1.336, 2.779, 5.708], [7.682, 2.19, 16.216], [5.377, 8.376, 15.775], [5.858, 6.091, 11.619], [4.404, 5.366, 11.343], [9.858, 7.402, 12.951], [4.868, 8.529, 17.379], [9.348, 4.834, 10.042], [2.011, 4.146, 6.34], [9.532, 8.733, 13.733], [1.316, 8.785, 7.838], [4.153, 4.334, 8.292], [1.291, 5.252, 10.747], [5.995, 3.208, 6.283], [0.04, 7.7, 5.828], [4.352, 5.691, 7.433], [10.474, 6.203, 13.88], [10.223, 3.49, 12.171], [7.597, 3.036, 6.177], [9.241, 5.176, 5.939], [3.46, 9.895, 9.642], [0.141, 4.099, 10.783], [7.159, 7.092, 11.435], [9.753, 3.099, 7.649], [8.061, 3.173, 15.044], [5.626, 4.54, 5.418], [3.855, 8.33, 7.732], [4.02, 8.399, 6.103], [4.667, 7.1, 5.366], [5.421, 1.825, 5.679], [1.115, 1.322, 7.859], [6.073, 9.041, 9.003], [2.792, 3.655, 7.694], [5.012, 0.698, 8.029], [2.661, 8.774, 8.755], [3.067, 4.83, 5.298], [4.868, 1.714, 13.521], [8.626, 5.834, 8.994], [4.078, 2.791, 18.011], [6.164, 1.618, 16.332], [2.32, 1.956, 23.7], [2.521, 4.611, 16.926], [4.172, 9.35, 19.456], [4.12, 5.942, 18.216], [7.57, 8.354, 23.273], [2.318, 5.768, 22.178], [0.57, 8.355, 23.276], [0.57, 3.104, 23.275], [7.57, 6.881, 21.885], [9.409, 0.202, 20.036], [0.569, 9.606, 21.691], [7.719, 8.118, 17.914], [0.57, 1.632, 21.886], [5.821, 7.209, 23.699], [0.57, 4.355, 21.693], [5.954, 6.821, 18.164], [9.318, 9.648, 23.647], [4.02, 0.362, 18.074], [2.257, 5.48, 19.943], [0.245, 4.422, 15.607], [9.319, 1.956, 23.699], [9.35, 2.936, 19.754], [4.07, 8.354, 23.277], [7.569, 1.631, 21.885], [5.781, 1.502, 18.388], [5.819, 5.767, 22.177], [7.576, 5.522, 18.068], [2.297, 2.957, 19.85], [5.857, 5.475, 19.997], [9.327, 8.208, 19.898], [2.319, 7.207, 23.702], [5.836, 8.177, 19.735], [5.819, 0.518, 22.175], [9.32, 7.207, 23.701], [5.756, 0.226, 20.039], [0.451, 7.979, 18.017], [4.068, 4.354, 21.694], [0.634, 9.301, 19.548], [7.569, 9.605, 21.69], [2.092, 6.556, 17.999], [4.068, 9.604, 21.692], [5.892, 3.006, 19.71], [2.317, 9.649, 23.65], [2.319, 0.519, 22.176], [0.57, 6.882, 21.886], [9.32, 0.519, 22.174], [5.819, 1.958, 23.7], [5.819, 4.399, 23.652], [2.528, 8.199, 19.301], [9.281, 5.484, 20.062], [7.569, 3.103, 23.276], [4.07, 1.632, 21.887], [0.637, 2.871, 17.856], [4.069, 6.88, 21.889], [7.567, 4.354, 21.692], [2.316, 4.398, 23.652], [7.589, 4.158, 19.56], [9.32, 5.768, 22.177], [7.6, 9.327, 19.618], [0.643, 0.312, 18.137], [6.554, 9.342, 15.237], [2.364, 1.511, 18.489], [4.074, 4.284, 19.502], [9.319, 4.397, 23.649], [2.359, 0.188, 20.043], [9.374, 1.411, 18.382], [5.82, 9.649, 23.649], [0.552, 4.13, 19.648], [9.275, 6.804, 18.373], [4.07, 3.103, 23.277], [1.874, 2.316, 15.722], [9.342, 6.702, 16.172], [10.174, 2.361, 14.151], [3.62, 6.055, 14.616], [8.653, 9.125, 15.797], [4.265, 8.39, 14.607], [5.896, 6.786, 15.988], [0.377, 5.455, 18.136], [7.246, 2.433, 10.354], [7.441, 5.361, 14.568], [5.562, 9.993, 13.112], [8.143, 9.516, 9.712], [1.587, 6.768, 15.934], [7.584, 0.339, 18.315], [5.288, 4.119, 14.526], [4.186, 2.409, 15.585]]}, "structure_after_r2SCAN": {"cell_angstrom": [10.5, 10.5, 29.0], "elements": "O O O O O Si O Si O O O O Si O Si O Si O Si O O O O Si O Si Si Si O Si O O O Si O Si Si O Si Si O O Si O O Si O Si O O O O O O O Si Si O O O O Si O O O O O O Si O O Si O O O O Hf O Hf Hf Hf Hf O O O O O O O Hf O O O O O O Hf O Hf Hf O O O O O O Hf O O O O Hf O Hf O O O Hf O Hf O O O O Hf O O O O O Hf Hf Hf O O Hf Hf O O Hf O Hf Hf Hf O O Sr Sr Ca O O O Ca Sr Ca Sr O O O Ca", "tags": "1110100010101001100111111110100100011111110100100011001110100000010000101121112222212122212111212212111121221121212122222211221222121111121121121111111111111111", "positions_angstrom": [[5.897, 0.627, 10.453], [2.321, 7.535, 9.733], [8.619, 6.549, 12.368], [7.817, 4.798, 8.064], [4.344, 4.043, 12.321], [1.522, 1.25, 6.314], [5.402, 3.393, 7.807], [4.64, 0.647, 6.445], [9.475, 0.712, 16.011], [2.52, 8.545, 5.494], [4.359, 4.717, 9.834], [1.077, 5.396, 6.794], [5.096, 10.226, 9.354], [9.558, 6.74, 8.025], [8.636, 4.002, 6.908], [0.688, 7.487, 11.703], [1.822, 3.174, 16.251], [3.071, 0.876, 6.2], [10.462, 2.067, 8.667], [6.846, 3.223, 11.974], [3.348, 6.368, 11.786], [7.765, 6.86, 9.894], [8.379, 2.403, 17.543], [0.632, 5.708, 15.258], [0.719, 2.914, 9.8], [1.902, 6.661, 10.996], [5.601, 3.058, 12.955], [1.106, 8.886, 6.211], [7.034, 8.555, 11.798], [4.436, 5.568, 5.812], [0.708, 10.421, 5.751], [9.223, 1.21, 9.29], [4.964, 9.688, 5.811], [10.241, 6.297, 6.606], [1.336, 2.779, 5.708], [8.216, 1.802, 15.979], [5.818, 8.012, 15.649], [5.968, 6.051, 11.668], [4.534, 5.304, 11.334], [10.086, 7.241, 12.902], [5.299, 8.047, 17.255], [9.409, 4.852, 10.012], [2.011, 4.146, 6.34], [9.826, 8.539, 13.742], [1.316, 8.785, 7.838], [4.153, 4.334, 8.292], [1.395, 5.188, 10.66], [5.995, 3.208, 6.283], [0.04, 7.7, 5.828], [4.352, 5.691, 7.433], [10.786, 5.982, 13.695], [10.309, 3.537, 12.189], [7.597, 3.036, 6.177], [9.241, 5.176, 5.939], [3.424, 9.927, 9.622], [0.18, 4.099, 10.772], [7.288, 7.032, 11.478], [9.753, 3.099, 7.649], [8.543, 2.743, 14.759], [5.626, 4.54, 5.418], [3.855, 8.33, 7.732], [4.02, 8.399, 6.103], [4.667, 7.1, 5.366], [5.421, 1.825, 5.679], [1.115, 1.322, 7.859], [5.995, 8.966, 9.041], [2.792, 3.655, 7.694], [5.012, 0.698, 8.029], [2.661, 8.774, 8.755], [3.067, 4.83, 5.298], [5.106, 1.573, 13.352], [8.626, 5.834, 8.994], [4.61, 2.322, 17.816], [6.674, 1.285, 16.11], [2.872, 1.408, 23.469], [3.039, 4.128, 16.664], [4.697, 8.836, 19.227], [4.651, 5.434, 17.983], [8.121, 7.806, 23.042], [2.87, 5.219, 21.947], [1.121, 7.807, 23.045], [1.121, 2.555, 23.044], [8.121, 6.332, 21.654], [9.936, -0.298, 19.789], [1.12, 9.057, 21.46], [8.223, 7.643, 17.719], [1.122, 1.084, 21.654], [6.372, 6.661, 23.468], [1.122, 3.807, 21.462], [6.478, 6.334, 17.958], [9.869, 9.1, 23.415], [4.553, -0.111, 17.853], [2.801, 4.964, 19.706], [0.743, 4.028, 15.332], [9.87, 1.408, 23.468], [9.898, 2.419, 19.544], [4.622, 7.805, 23.045], [8.12, 1.083, 21.654], [6.302, 1.002, 18.147], [6.37, 5.219, 21.946], [8.094, 5.046, 17.858], [2.809, 2.446, 19.612], [6.389, 4.951, 19.767], [9.854, 7.713, 19.682], [2.87, 6.659, 23.47], [6.368, 7.661, 19.538], [6.37, -0.03, 21.944], [9.871, 6.659, 23.47], [6.315, -0.295, 19.791], [0.985, 7.494, 17.809], [4.619, 3.805, 21.463], [1.159, 8.809, 19.319], [8.12, 9.056, 21.458], [2.616, 6.071, 17.783], [4.619, 9.055, 21.461], [6.46, 2.481, 19.469], [2.868, 9.1, 23.418], [2.87, -0.03, 21.945], [1.121, 6.334, 21.655], [9.871, -0.029, 21.943], [6.371, 1.41, 23.469], [6.37, 3.851, 23.42], [3.049, 7.69, 19.112], [9.823, 4.965, 19.832], [8.121, 2.555, 23.045], [4.621, 1.083, 21.655], [1.15, 2.411, 17.592], [4.62, 6.332, 21.658], [8.118, 3.806, 21.461], [2.868, 3.85, 23.421], [8.135, 3.654, 19.322], [9.871, 5.22, 21.945], [8.125, 8.848, 19.388], [1.175, -0.165, 17.904], [6.922, 9.093, 15.208], [2.887, 1.01, 18.259], [4.61, 3.789, 19.279], [9.87, 3.849, 23.418], [2.896, -0.32, 19.808], [9.917, 0.946, 18.138], [6.371, 9.101, 23.417], [1.08, 3.629, 19.409], [9.8, 6.315, 18.163], [4.621, 2.555, 23.046], [2.344, 1.906, 15.412], [9.817, 6.242, 16.024], [10.654, 1.963, 13.853], [4.089, 5.758, 14.451], [9.017, 8.833, 15.768], [4.684, 8.082, 14.507], [6.411, 6.448, 15.774], [0.912, 4.973, 17.916], [7.178, 2.399, 10.012], [7.949, 4.944, 14.306], [5.805, 9.84, 13.214], [8.07, 9.51, 9.705], [2.057, 6.325, 15.717], [8.127, -0.144, 18.038], [5.732, 3.888, 14.38], [4.658, 2.246, 15.489]]}, "run_times": ["melt and quench of 2 cells with the learned potential PET-MAD, 64 runs (160 atoms): 1,929 to 5,325 s each on 4 vCPUs (AMD EPYC, Intel Xeon).", "r²SCAN relaxation, 127 runs (160 atoms): 106 to 887 s each on 16 vCPUs (AMD EPYC, Intel Xeon).", "HSE06 single point, 4 runs (160 atoms): 398 to 723 s each on 16 vCPUs (AMD EPYC, Intel Xeon)."]}